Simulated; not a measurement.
{"step": "cyclo[CCHCH(O)CHCHCH]* → cyclo[CCCH(O)CHCHCH]* + H*", "face": "Rh(211)", "about": "Part of a network of reactions for the thermal atomic layer deposition of Rh on itself. The slab was cut from the crystal at rev-vdW-DF2's lattice (a = 3.811 Å), and is 8.4 Å thick, with its lowest 50% of atoms held. It has (111) terraces three atoms wide, between (100) steps. In rev-vdW-DF2's tests of this slab with Cl, CO and an adatom, a finer k-mesh than the energies' moved an energy of adsorption by up to 0.02 eV (1.3%), a wider cell (where the site was the same) by 0.006 eV (0.4%), and more held layers by 0.03 eV (1.7%), where the percentages are of those energies' mean size. The clean slab has no moment in rev-vdW-DF2, but r²SCAN+rVV10 has a magnetic state that is 2 meV an atom lower, which isn't used.", "method": "Plane-wave PAW DFT in our DFT code. rev-vdW-DF2 made the structures and vibrations, from starts that learned potentials proposed, and r²SCAN+rVV10, optB88-vdW and RPBE are single points on those structures. optB88-vdW is close kin to rev-vdW-DF2, so their agreement shows little, and RPBE has no dispersion, so it binds large fragments too weakly. A star marks what is adsorbed. Each fragment is alone in its cell on a clean face, where a film that grows is crowded and rough. Energies are electronic, with no zero-point energy unless they say so. The slab is Rh72, with its lowest 36 atoms held, in a cell of 1.07 nm² by 25 Å, with a dipole correction. Its k-mesh is 2×2 shifted for structures and 3×3 for energies, which are extrapolated from a Gaussian smearing of 0.2 eV. Each energy had a search for lower electronic states. rev-vdW-DF2's also tested for a magnet, and the other methods have spin only where it found one. Wavenumbers are with the slab held still, so by the reduced mass the stretch of a bond to one of its atoms is too low, by up to about half where that atom is much the lighter. Reactants and products are each at their lowest found, and apart, from runs that aren't among those timed here. Atoms count as bonded within 1.22 times the sum of their covalent radii plus 0.1 Å, and hollows of different stacking aren't told apart.", "search": "The learned potential PET-MAD began 18 scans and 40 guesses with the bonds half made, and refined the lowest, which it also tried at 24 other places. Another learned potential climbed from 32 copies of the lowest tops. DFT tried 2 of the lowest paths, and a lower one may exist. Moves between sites and conformers are taken to be faster than the step. One calculator jumped between all these structures, which is the likely cause of any warning on its trajectory's energy.", "known_errors": ["Against 15 barriers of small molecules on Ru, Rh, Ir and NiAl, derived from measurements (three are those of functionals that match molecular beams, one of them RPBE), the mean absolute error was 0.41 eV (46% of the mean size) in rev-vdW-DF2, 0.50 (55%) in r²SCAN+rVV10, 0.35 (39%) in optB88-vdW and 0.16 (18%) in RPBE. On average rev-vdW-DF2 put the 7 from the gas 0.56 eV (77%) too low, the 5 splittings on the surface 0.29 eV (31%) too low and the 3 recombinations 0.28 eV (22%) too high. In rev-vdW-DF2, 29 differences between them of over 0.2 eV (0.87 on average) were 58% off, and 86% had the right sign. So rev-vdW-DF2 missed our pass mark (0.2 eV and 25%, with differences under 50% off and 85% right in sign). RPBE met it. Trends between faces are barely tested. No measured case had a halogen, a precursor or a large ligand, or was on Mo or a silicide.", "A random 162 steps were searched again on PET-MAD alone, about three times as hard and from another seed. In rev-vdW-DF2 its top was over 0.1 eV lower (about 14% of a typical barrier) in 24, and that much higher in 11. Only 10 of the lower ones were converged saddles that lead to the products, and those were at most 0.5 eV lower.", "As a test of the program alone, VASP made r²SCAN+rVV10 single points on the same structures for 1099 steps of smaller fragments without spin. Its barriers differed from our DFT code's by a mean 0.004 eV (0.6% of their mean size), and by at most 0.03."], "outcome": "The top is a saddle that was converged on DFT's forces, with a negative curvature along its mode. DFT relaxations from its two sides gave the structures before and after it. Those could stop at 0.05 eV/Å, so either may be a shelf and no true minimum.", "top_above_the_reactants_eV": {"rev-vdW-DF2": 0.27, "r²SCAN+rVV10": 0.26, "optB88-vdW": 0.33, "RPBE": 0.33, "range": "0.07 eV, 24% of their mean size (0.07 eV without RPBE)"}, "reaction_energy_eV": {"rev-vdW-DF2": -0.42, "r²SCAN+rVV10": -0.52, "optB88-vdW": -0.36, "RPBE": -0.24, "range": "0.28 eV, 73% of their mean size (0.16 eV without RPBE)", "signs": "agree"}, "rates": {"about": "By transition-state theory, at kT/h over the highest in free energy of the top and the two sides, with no tunnelling, diffusion or count of equivalent paths. Where two fragments meet, a constant is per site, and is to be multiplied by both coverages. The adsorbate's atoms vibrate harmonically on a rigid slab, with imaginary modes and those under 50 cm⁻¹ raised to that, which understates the entropy of what is loosely bound.", "°C": [200, 300, 400], "forward": {"rev-vdW-DF2_zero_point_change_to_the_top_eV": -0.12, "rev-vdW-DF2_prefactor_over_the_top_at_300_°C_per_s": "9.6e+12", "log10_rate_constant_per_s": {"rev-vdW-DF2": [11.4, 11.7, 12.0], "r²SCAN+rVV10": [11.4, 11.7, 12.0], "optB88-vdW": [10.7, 11.2, 11.5], "RPBE": [10.7, 11.1, 11.5], "range": [0.7, 0.6, 0.5], "range_without_RPBE": [0.7, 0.5, 0.5]}}, "backward": {"rev-vdW-DF2_zero_point_change_to_the_top_eV": -0.02, "rev-vdW-DF2_prefactor_over_the_top_at_300_°C_per_s": "1.0e+13", "log10_rate_constant_per_s": {"rev-vdW-DF2": [5.8, 7.1, 8.0], "r²SCAN+rVV10": [4.9, 6.3, 7.4], "optB88-vdW": [5.9, 7.2, 8.1], "RPBE": [7.1, 8.2, 8.9], "range": [2.2, 1.9, 1.5], "range_without_RPBE": [1.0, 0.9, 0.7]}}}, "in_rev-vdW-DF2": {"apart": {"cyclo[CCHCH(O)CHCHCH]*": "O to 1 Rh; C to 1 Rh (×4); H to 1 Rh; C to 2 Rh", "H*": "H to 2 Rh", "cyclo[CCCH(O)CHCHCH]*": "O to 2 Rh; C to 2 Rh (×2); C to 1 Rh (×3)"}, "along_the_path": {"before": {"eV_against_the_top_on_the_structures_mesh": -0.27, "parting_C4–H5_Å": 1.14, "bonded": "O to 1 Rh; C to 1 Rh (×4); H to 1 Rh; C to 2 Rh"}, "top": {"eV_against_the_top_on_the_structures_mesh": 0.0, "parting_C4–H5_Å": 1.54, "bonded": "O to 1 Rh; C to 2 Rh (×3); H to 1 Rh; C to 1 Rh (×2)"}, "after": {"eV_against_the_top_on_the_structures_mesh": -0.57, "parting_C4–H5_Å": 2.97, "bonded": "O to 1 Rh; C to 2 Rh (×3); H to 3 Rh; C to 1 Rh (×2)"}}, "at_the_top": {"bonds_to_the_slab_Å": {"O1–Rh(s)": [1.98], "C4–Rh(s)": [2.12, 2.13], "H5–Rh(s)": [1.62], "C6–Rh(s)": [1.99, 2.19], "C7–Rh(s)": [2.29], "C9–Rh(s)": [2.37, 2.53], "C11–Rh(s)": [2.07]}, "own_bonds_Å": {"O1–C2": 1.4, "C2–C4": 1.54, "C4–C6": 1.44, "C6–C7": 1.48, "C7–C9": 1.43, "C2–C11": 1.53, "C9–C11": 1.45}, "bader_charge_e": -0.81, "bader_charges_e": {"O1": -0.94, "C2": 0.57, "C4": -0.19, "C6": -0.19, "C7": -0.08, "C9": -0.1, "C11": -0.1}, "work_function_eV": {"clean": 5.15, "with_it": 4.63}, "d_band_centre_of_the_bonded_atoms_when_clean_eV": -1.73, "largest_move_of_a_slab_atom_Å": 0.22, "wavenumbers_cm-1": "761i 108 176 218 269 324 359 409 434 461 479 515 544 579 664 726 783 806 861 925 929 959 997 1042 1101 1183 1232 1235 1272 1325 1363 1868 2791 3008 3031 3054", "structure_Å": "O1 0.00 0.00 1.39; C2 -0.72 1.16 1.69; H3 -0.31 1.54 2.66; C4 -0.59 2.30 0.67; H5 0.77 2.90 1.09; C6 -1.66 3.25 0.53; C7 -2.96 3.12 1.22; H8 -3.44 4.04 1.57; C9 -3.21 1.88 1.89; H10 -4.04 1.81 2.61; C11 -2.21 0.83 1.88; H12 -2.36 0.02 2.60; Rh(s) -0.66 -1.28 0.04; Rh(s) -1.37 2.10 -1.30; Rh(s) 1.06 2.94 -0.51; Rh(s) -1.04 4.73 -0.66; Rh(s) -4.72 2.17 0.09; Rh(s) -2.87 0.22 0.02"}}, "run_times": ["a search for a fragment's poses with the learned potential PET-MAD (84 atoms): 695 s on 16 vCPUs (AMD EPYC).", "a search for a step's saddles with the learned potential PET-MAD (84 atoms): 796 s on 16 vCPUs (AMD EPYC).", "rev-vdW-DF2 search for a saddle and its ends in our DFT code, with the learned potential PET-MAD choosing the steps (84 atoms): 2,076 s on 16 vCPUs (Intel Xeon).", "rev-vdW-DF2 relaxation of a slab in our DFT code (72 atoms): 34 s on 16 vCPUs (AMD EPYC).", "rev-vdW-DF2 single point on a slab in our DFT code, with a search for lower electronic states, 3 runs (72 to 84 atoms): 25 to 363 s each on 16 vCPUs (AMD EPYC).", "r²SCAN+rVV10 single point on a slab in our DFT code, with a search for lower electronic states, 2 runs (72 to 84 atoms): 122 to 264 s each on 16 vCPUs (AMD EPYC, Intel Xeon).", "optB88-vdW single point on a slab in our DFT code, with a search for lower electronic states, 2 runs (72 to 84 atoms): 38 to 124 s each on 16 vCPUs (AMD EPYC, Intel Xeon).", "RPBE single point on a slab in our DFT code, with a search for lower electronic states, 2 runs (72 to 84 atoms): 29 to 62 s each on 16 vCPUs (AMD EPYC).", "searches for saddles and their ends with a learned potential, and not DFT (84 atoms): 19 s on one shared H100.", "rev-vdW-DF2 force constants of an adsorbate by finite differences in our DFT code, 2 runs (84 atoms): 582 to 2,166 s each on 16 vCPUs (AMD EPYC, Intel Xeon)."]}